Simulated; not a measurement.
{"formula": "TbInO3", "space_group": "P6_3cm", "property": "electric field gradients and quadrupole couplings", "method": {"name": "r²SCAN", "program": "our DFT code", "known_error": "In our tests on 74 crystals, 83 quadrupole couplings of various elements lay typically 10% from the measured ones, and within 25% four times in five, though small ones can be far off."}, "notes": ["The gradients are for atoms at rest. Vzz is the tensor's principal value of largest size. A coupling is the size of eQVzz/h, for the isotope's tabulated quadrupole moment Q (Stone, IAEA, INDC(NDS)-0833, 2021). A site's number counts its element's sites in the structure's order.", "Spin–orbit coupling is left out, which can move the gradients at and beside In. In our tests it moved some heavy elements' by next to nothing, and Bi's in Bi₂Se₃ by over half.", "Any hyperfine field from the 4f moments of Tb is left out.", "The remaining notes are on the crystal's structure and ground state.", "Tb is calculated as trivalent, with its 4f electrons held in the core, so their moment and levels are left out. Its PAW file is pslibrary's, regenerated with an added f projector that was set by agreement with VASP.", "Tb's filled 4f level can really lie above the anions' bands, and narrow the gap greatly.", "The gap in r²SCAN is usually too narrow, unless a real 4f level lies inside it."], "caution": "The crystal's structure or ground state is in some doubt; see the notes after the results.", "structure": {"cell": {"a": 6.312, "c": 12.279}, "sites": [["Tb", "2a", 0, 0, 0], ["Tb", "4b", "1/3", "2/3", 0.0374], ["In", "6c", 0.3335, 0, 0.2712], ["O", "2a", 0, 0, 0.3027], ["O", "4b", "1/3", "2/3", 0.2429], ["O", "6c", 0.3053, 0, 0.1004], ["O", "6c", 0.3626, 0, 0.4402]], "relaxed_in": "r²SCAN", "starting_structure": "a measured one from the Crystallography Open Database"}, "values": {"sites": {"Tb1": {"Vzz_1e21_V_per_m2": null}, "Tb2": {"Vzz_1e21_V_per_m2": null}, "In": {"Vzz_1e21_V_per_m2": -13.6, "asymmetry": 0.03, "Vzz_axis": "along c (towards a neighbouring O)", "isotope": "115In", "quadrupole_coupling_size_MHz": 253, "highest_NQR_line_MHz": 42.2}, "O1": {"Vzz_1e21_V_per_m2": -6.09, "asymmetry": 0.0, "isotope": "17O", "quadrupole_coupling_size_MHz": 3.77, "highest_NQR_line_MHz": 1.13}, "O2": {"Vzz_1e21_V_per_m2": -5.87, "asymmetry": 0.0, "isotope": "17O", "quadrupole_coupling_size_MHz": 3.63, "highest_NQR_line_MHz": 1.09}, "O3": {"Vzz_1e21_V_per_m2": 4.15, "asymmetry": 0.19, "isotope": "17O", "quadrupole_coupling_size_MHz": 2.57, "highest_NQR_line_MHz": 0.766}, "O4": {"Vzz_1e21_V_per_m2": 4.82, "asymmetry": 0.15, "isotope": "17O", "quadrupole_coupling_size_MHz": 2.98, "highest_NQR_line_MHz": 0.891}}}, "ground_state": {"method": "r²SCAN", "program": "our DFT code", "energy_above_hull_meV_per_atom": 0, "magnetic_order_without_4f_moments": "none"}, "notes_on_the_results": {"notes": ["In 10²¹ V/m², Vzz comes out as +4.86 (asymmetry 0.00) at Tb1 and +15.3 (asymmetry 0.00) at Tb2. That isn't given as a value, since the 4f electrons are frozen as a round shell, which leaves out their own gradient.", "Among the atoms of In, Vzz lies along 6 different directions.", "By Löwdin's projections, In's p orbital along the axis of Vzz holds 0.43 electrons, and the two across it 0.38 each on average. These counts move charge from anions to cations, so they compare only between sites with like neighbours, and to about 0.03 electron. In our tests an imbalance of under 0.2 electron followed the gradient poorly.", "The remaining notes are on the crystal's structure and ground state.", "Learned potentials relaxed some other structures of this formula and put them higher, and DFT didn't calculate them, so one may still be lower."]}, "run_times": {"this_property": ["Our DFT code, r²SCAN single point with electric field gradients (30 atoms, 108 k-points): 29 s on 4 vCPUs (AMD EPYC).", "Our DFT code, r²SCAN single point (30 atoms, 108 k-points): 51 s on 4 vCPUs (AMD EPYC).", "Together these used 5.3 vCPU-minutes."]}}